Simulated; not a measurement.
{"step": "MoCl5* + SiCl3* → MoCl4* + SiCl4*", "face": "tetragonal MoSi₂(110)", "about": "Part of a network of reactions for the thermal atomic layer deposition of MoSi2 on itself. The slab was cut from the crystal at rev-vdW-DF2's lattice (a = 3.215, c = 7.867 Å), and is 6.8 Å thick, with its lowest 50% of atoms held and Mo and Si outermost. In rev-vdW-DF2 its surface energy is 8% above that of the lowest face that was tried, (112), at chemical potentials midway between those of the film's equilibria with its two neighbouring solids. In rev-vdW-DF2's tests of this slab with Cl, CO and an adatom, a finer k-mesh than the energies' moved an energy of adsorption by up to 0.005 eV (0.2%), a wider cell (where the site was the same) by 0.007 eV (0.3%), and more held layers by 0.04 eV (2.1%), where the percentages are of those energies' mean size. The film is taken to be this form of the crystal, though it may grow in another, or be amorphous.", "method": "Plane-wave PAW DFT in our DFT code. rev-vdW-DF2 made the structures and vibrations, from starts that learned potentials proposed, and r²SCAN+rVV10, optB88-vdW and RPBE are single points on those structures. optB88-vdW is close kin to rev-vdW-DF2, so their agreement shows little, and RPBE has no dispersion, so it binds large fragments too weakly. A star marks what is adsorbed. Each fragment is alone in its cell on a clean face, where a film that grows is crowded and rough. Energies are electronic, with no zero-point energy unless they say so. The slab is Mo36Si72, with its lowest 54 atoms held, in a cell of 1.61 nm² by 25 Å, with a dipole correction. Its k-mesh is 2×2 shifted for structures and 3×3 shifted for energies, which are extrapolated from a Gaussian smearing of 0.2 eV. Each energy had a search for lower electronic states. rev-vdW-DF2's also tested for a magnet, and the other methods have spin only where it found one. Wavenumbers are with the slab held still, so by the reduced mass the stretch of a bond to one of its atoms is too low, by up to about half where that atom is much the lighter. Reactants and products are each at their lowest found, and apart, from runs that aren't among those timed here. For a metal complex that any cycle doses, a whole silane, H2, O2, O3 and N2O, that is only among the forms in which it lands from the gas. Atoms count as bonded within 1.22 times the sum of their covalent radii plus 0.1 Å, and hollows of different stacking aren't told apart.", "search": "The learned potential PET-MAD began 18 scans and 40 guesses with the bonds half made, and refined the lowest, which it also tried at 24 other places. Another learned potential climbed from 32 copies of the lowest tops. DFT tried 3 of the lowest paths, and a lower one may exist. Moves between sites and conformers are taken to be faster than the step. One calculator jumped between all these structures, which is the likely cause of any warning on its trajectory's energy.", "known_errors": ["Against 15 barriers of small molecules on Ru, Rh, Ir and NiAl, derived from measurements (three are those of functionals that match molecular beams, one of them RPBE), the mean absolute error was 0.41 eV (46% of the mean size) in rev-vdW-DF2, 0.50 (55%) in r²SCAN+rVV10, 0.35 (39%) in optB88-vdW and 0.16 (18%) in RPBE. On average rev-vdW-DF2 put the 7 from the gas 0.56 eV (77%) too low, the 5 splittings on the surface 0.29 eV (31%) too low and the 3 recombinations 0.28 eV (22%) too high. In rev-vdW-DF2, 29 differences between them of over 0.2 eV (0.87 on average) were 58% off, and 86% had the right sign. So rev-vdW-DF2 missed our pass mark (0.2 eV and 25%, with differences under 50% off and 85% right in sign). RPBE met it. Trends between faces are barely tested. No measured case had a halogen, a precursor or a large ligand, or was on Mo or a silicide.", "In all 26 whole reactions that were checked against tabulated enthalpies (of metal halides, carbonyls and RuO₄), all four methods put the way from the gaseous precursor to the film too far uphill, by a mean 1.6 to 1.9 eV a molecule (47% to 57% of the mean size). Their spread doesn't show this error, and how it's shared among the steps is unknown.", "A random 162 steps were searched again on PET-MAD alone, about three times as hard and from another seed. In rev-vdW-DF2 its top was over 0.1 eV lower (about 14% of a typical barrier) in 24, and that much higher in 11. Only 10 of the lower ones were converged saddles that lead to the products, and those were at most 0.5 eV lower.", "As a test of the program alone, VASP made r²SCAN+rVV10 single points on the same structures for 1099 steps of smaller fragments without spin. Its barriers differed from our DFT code's by a mean 0.004 eV (0.6% of their mean size), and by at most 0.03."], "outcome": "The top is a saddle that was converged on DFT's forces, with a negative curvature along its mode. DFT relaxations from its two sides gave the structures before and after it. Those could stop at 0.05 eV/Å, so either may be a shelf and no true minimum.", "top_above_the_reactants_eV": {"rev-vdW-DF2": 0.8, "r²SCAN+rVV10": 0.78, "optB88-vdW": 0.7, "RPBE": 0.73, "range": "0.10 eV, 13% of their mean size (0.10 eV without RPBE)"}, "reaction_energy_eV": {"rev-vdW-DF2": -0.06, "r²SCAN+rVV10": -0.1, "optB88-vdW": -0.1, "RPBE": -0.02, "range": "0.08 eV, of values near zero (0.04 eV without RPBE)", "signs": "too near zero to tell"}, "rates": {"about": "By transition-state theory, at kT/h over the highest in free energy of the top and the two sides, with no tunnelling, diffusion or count of equivalent paths. Where two fragments meet, a constant is per site, and is to be multiplied by both coverages. The adsorbate's atoms vibrate harmonically on a rigid slab, with imaginary modes and those under 50 cm⁻¹ raised to that, which understates the entropy of what is loosely bound.", "°C": [200, 300, 400], "forward": {"rev-vdW-DF2_zero_point_change_to_the_top_eV": -0.01, "rev-vdW-DF2_prefactor_over_the_top_at_300_°C_per_s": "1.2e+13", "log10_rate_constant_per_s": {"rev-vdW-DF2": [4.6, 6.1, 7.1], "r²SCAN+rVV10": [4.8, 6.2, 7.3], "optB88-vdW": [5.6, 6.9, 7.9], "RPBE": [5.4, 6.7, 7.7], "range": [1.0, 0.8, 0.8], "range_without_RPBE": [1.0, 0.8, 0.8]}}, "backward": {"rev-vdW-DF2_zero_point_change_to_the_top_eV": 0.0, "rev-vdW-DF2_prefactor_over_the_top_at_300_°C_per_s": "4.7e+12", "log10_rate_constant_per_s": {"rev-vdW-DF2": [3.4, 5.1, 6.2], "r²SCAN+rVV10": [3.3, 4.9, 6.1], "optB88-vdW": [4.1, 5.6, 6.7], "RPBE": [4.7, 6.1, 7.1], "range": [1.4, 1.2, 1.0], "range_without_RPBE": [0.8, 0.7, 0.6]}}}, "in_rev-vdW-DF2": {"apart": {"MoCl5*": "Mo to 2 Mo and 2 Si; Cl to 1 Mo and 1 Si (×2); Cl to 1 Mo (×2)", "SiCl3*": "Cl to 1 Mo (×2); Si to 1 Mo and 1 Si", "MoCl4*": "Mo to 2 Mo and 2 Si; Cl to 1 Mo (×4)", "SiCl4*": "Cl to 1 Mo (×3); Si to 1 Si"}, "along_the_path": {"before": {"eV_against_the_top_on_the_structures_mesh": -0.4, "parting_Mo1–Cl3_Å": 2.54, "forming_Cl3–Si8_Å": 3.98, "bonded": "Mo to 2 Mo and 2 Si; Cl to 1 Mo and 1 Si (×2); Cl to 1 Mo (×4); Si to 1 Si"}, "top": {"eV_against_the_top_on_the_structures_mesh": 0.0, "parting_Mo1–Cl3_Å": 3.63, "forming_Cl3–Si8_Å": 2.86, "bonded": "Mo to 2 Mo and 2 Si; Cl to 1 Mo (×6); Si to 1 Si"}, "after": {"eV_against_the_top_on_the_structures_mesh": -0.39, "parting_Mo1–Cl3_Å": 5.1, "forming_Cl3–Si8_Å": 2.34, "bonded": "Mo to 2 Mo and 2 Si; Cl to 1 Mo (×6); Si to 1 Si"}}, "at_the_top": {"bonds_to_the_slab_Å": {"Mo1–Si(s)": [2.55, 2.57], "Mo1–Mo(s)": [3.13, 3.15], "Cl2–Mo(s)": [2.81], "Cl3–Mo(s)": [2.5], "Cl4–Mo(s)": [2.45], "Cl5–Mo(s)": [2.46], "Si8–Si(s)": [2.46], "Cl9–Mo(s)": [2.61], "Cl10–Mo(s)": [2.61]}, "own_bonds_Å": {"Mo1–Cl2": 2.46, "Mo1–Cl4": 2.44, "Mo1–Cl5": 2.43, "Mo1–Cl6": 2.34, "Cl7–Si8": 2.07, "Si8–Cl9": 2.25, "Si8–Cl10": 2.28}, "bader_charge_e": -1.78, "bader_charges_e": {"Mo1": 1.2, "Cl2": -0.51, "Cl3": -0.57, "Cl4": -0.52, "Cl5": -0.52, "Cl6": -0.5, "Cl7": -0.69, "Si8": 1.62, "Cl9": -0.66, "Cl10": -0.65}, "work_function_eV": {"clean": 4.45, "with_it": 5.47}, "d_band_centre_of_the_bonded_atoms_when_clean_eV": -0.11, "moment_of_the_cell_μB": 0.99, "largest_move_of_a_slab_atom_Å": 0.19, "wavenumbers_cm-1": "71i 42 54 60 63 65 70 74 77 97 116 132 140 141 145 158 169 186 199 210 239 242 250 251 281 294 296 340 353 529", "structure_Å": "Mo1 0.00 0.00 2.17; Cl2 -2.12 1.23 2.39; Cl3 3.02 -2.01 2.38; Cl4 1.28 2.05 2.44; Cl5 -1.11 -2.14 2.44; Cl6 0.33 -0.19 4.48; Cl7 3.57 -4.46 4.64; Si8 3.51 -4.82 2.61; Cl9 1.66 -6.08 2.53; Cl10 5.40 -6.10 2.53; Si(s) 1.24 -0.70 0.03; Si(s) -1.07 0.62 -0.06; Mo(s) -1.05 -1.99 -0.01; Mo(s) 1.20 1.93 -0.01; Mo(s) -3.28 1.91 -0.08; Mo(s) 3.49 -1.97 -0.08; Si(s) 3.53 -4.55 0.16; Mo(s) 1.23 -5.96 -0.05; Mo(s) 5.76 -5.96 -0.05"}}, "notes": ["Whatever has over nine atoms other than H is in a wider cell than the rest. Each energy is taken against its own cell's clean slab."], "run_times": ["a search for a fragment's poses with the learned potential PET-MAD (114 atoms): 1,758 s on 16 vCPUs (Intel Xeon).", "a search for a step's saddles with the learned potential PET-MAD (118 atoms): 1,400 s on 16 vCPUs (Intel Xeon).", "rev-vdW-DF2 search for a saddle and its ends in our DFT code, with the learned potential PET-MAD choosing the steps, 2 runs (118 atoms): 1,803 to 3,119 s each on 16 vCPUs (AMD EPYC, Intel Xeon).", "rev-vdW-DF2 relaxation of a slab in our DFT code (108 atoms): 53 s on 16 vCPUs (Intel Xeon).", "rev-vdW-DF2 single point on a slab in our DFT code, with a search for lower electronic states, 2 runs (108 atoms): 39 to 999 s each on 16 vCPUs (AMD EPYC, Intel Xeon).", "r²SCAN+rVV10 single point on a slab in our DFT code, with a search for lower electronic states (108 atoms): 594 s on 16 vCPUs (Intel Xeon).", "optB88-vdW single point on a slab in our DFT code, with a search for lower electronic states (108 atoms): 76 s on 16 vCPUs (AMD EPYC).", "RPBE single point on a slab in our DFT code, with a search for lower electronic states (108 atoms): 95 s on 16 vCPUs (Intel Xeon).", "searches for saddles and their ends with a learned potential, and not DFT (118 atoms): 20 s on one shared H100.", "rev-vdW-DF2 single point on a slab in our DFT code, with a search for lower electronic states (118 atoms): 259 s on 32 vCPUs (Intel Xeon).", "r²SCAN+rVV10 single point on a slab in our DFT code, with a search for lower electronic states (118 atoms): 341 s on 32 vCPUs (Intel Xeon).", "optB88-vdW single point on a slab in our DFT code, with a search for lower electronic states (118 atoms): 146 s on 32 vCPUs (AMD EPYC).", "RPBE single point on a slab in our DFT code, with a search for lower electronic states (118 atoms): 294 s on 32 vCPUs (Intel Xeon).", "rev-vdW-DF2 force constants of an adsorbate by finite differences in our DFT code, 2 runs (118 atoms): 1,162 to 3,084 s each on 16 vCPUs (AMD EPYC, Intel Xeon)."]}